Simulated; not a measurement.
{"formula": "Nb3Ag", "space_group": "Cmmm", "property": "relaxed structure and formation energy", "method": {"name": "r²SCAN", "program": "dft", "known_error": "On alloys and other crystals with few anions or none in our tests, it missed measured formation enthalpies by 0.05 eV per atom and volumes by 1.5% on average. Its competing phases and elements may have used any of our builds. Put on one zero, their energies agreed within 0.13 meV per atom in nine of ten, but about one magnetic run in fifty ended in another state."}, "notes": ["A learned potential took the relaxation's first steps, and DFT finished it. No distortion of lower symmetry was looked for, except any that an order of spins or orbitals brings, so the crystal may be unstable against one.", "The hull is built from a list of measured and predicted phases of these elements, in the same method. Most of those were relaxed by a learned potential and then loosely by DFT, which in a few left the potential's cell as it was.", "In our tests the cohesive energies of 22 transition metals missed by 0.4 eV per atom on average, and a compound carries its elements' errors in proportion.", "The states at the Fermi level are averaged over about 0.1 eV.", "A label such as Nb1 counts that element's sites, in the structure's order.", "The formation energy is relative to bcc Nb and fcc Ag."], "values": {"formation_energy_eV_per_atom": 0.066, "energy_above_hull_meV_per_atom": 66, "cohesive_energy_eV_per_atom": 5.48, "band_gap_eV": 0.0, "states_at_fermi_level_per_eV_per_atom": 0.67, "unenhanced_sommerfeld_coefficient_mJ_per_K2_per_mol_of_atoms": 1.58, "density_g_per_cm3": 9.04, "volume_Å3_per_atom": 17.75, "magnetic_order": "none", "dimensions_of_bonding": 3, "is_polar": false, "nearest_neighbours_Å": {"Ag–Ag": 2.78, "Nb–Nb": 2.78}, "neighbours": {"Nb1": "14 Nb at 2.78 to 3.38 Å", "Nb2": "10 Nb at 2.78 to 3.38 Å and 4 Ag (2 at 2.94 and 2 at 3.26 Å)", "Ag": "4 Ag at 2.78 Å and 8 Nb (4 at 2.94 and 4 at 3.26 Å)"}, "lowest_mixture_of_other_formulas": [{"formula": "Nb", "share_of_atoms": 0.75}, {"formula": "Ag", "share_of_atoms": 0.25}], "energy_above_that_mixture_meV_per_atom": 66}, "measured": ["Measured on Nb3Ag (phase not stated): band gap 0 eV (a metal, no gap)."], "structure": {"cell": {"a": 3.378, "b": 4.41, "c": 9.532}, "sites": [["Nb", "2a", 0, 0, 0], ["Nb", "4l", 0, 0.5, 0.2475], ["Ag", "2d", 0, 0, 0.5]], "relaxed_in": "r²SCAN", "before_relaxation": {"source": "a guess, made by putting other elements into another crystal's structure, and relaxing or resizing it with learned potentials", "space_group": "Cmmm", "cell": {"a": 3.368, "b": 4.434, "c": 9.591}, "sites": [["Nb", "2a", 0, 0, 0], ["Nb", "4l", 0, 0.5, 0.2483], ["Ag", "2d", 0, 0, 0.5]]}}, "notes_on_the_results": {"notes": ["Learned potentials relaxed some other structures of this formula and put them higher, and DFT didn't calculate them. The nearest is in space group Pm-3n, and is estimated to lie about 125 meV per atom higher.", "The relaxed crystal is itself among the listed phases, one built by analogy with a form of Nb₃Au.", "No lower state came from starting with parallel spins."]}, "run_times": {"relaxation_and_ground_state": ["The learned potential PET-MAD, first guess at the structure, which DFT may not use (4 atoms): 15 s on 4 vCPUs (AMD EPYC).", "r²SCAN single point, 4 runs (4 atoms): from 6 s (484 k-points, light settings) to 9 s (484 k-points, spin-polarised, light settings) on 4 vCPUs (AMD EPYC), summing to 29 s.", "r²SCAN relaxation (4 atoms, 484 k-points, 6 steps): 13 s on 4 vCPUs (AMD EPYC).", "r²SCAN relaxation (4 atoms, 3,000 k-points, 6 steps): 18 s on 16 vCPUs (AMD EPYC).", "r²SCAN single point with band energies (4 atoms, 576 k-points, bands at 522 k-points): 13 s on 4 vCPUs (AMD EPYC).", "Together these used 9.5 vCPU-minutes."]}}